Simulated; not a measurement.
{"molecule": "YCl3(PMe3)", "what": "The cross section and rate for the ionisation of trichloro(trimethylphosphine)yttrium by electrons, with its polarisability, in the gas", "formula": "C3H9Cl3PY", "ligands": {"PMe3": "trimethylphosphine"}, "about": "Each species is calculated as one molecule in vacuum, in its lowest form found. Molecules are chosen to fill series, and some have never been made.", "series": ["The ions of MCl3(PMe3), in the gas", "The ions of YCl3L (L neutral), in the gas"], "method": {"structure": "The lowest form found of the neutral, a singlet, from starts that the learned potential OrbMol-v2 proposed. It was relaxed in ωB97X-D3(BJ), in PySCF.", "cross_section": "The binary-encounter-Bethe (BEB) model of Kim and Rudd (Phys. Rev. A 50, 3954), a formula with no fitted constant, on the binding and kinetic energies of Hartree–Fock orbitals from PySCF 2.15.1. Those are in def2-TZVP. The level with the largest share (96%) of the orbital that ωB97X-D3(BJ)'s ion lacks is moved to ωB97M-V's vertical ionisation energy, as is any that lies above that, and the others keep Hartree–Fock's energies, which are often too deep. The rates depend strongly on those levels, so they're rougher than the peak. It's the total over all the ions that a collision gives, but leaves out excitation followed by autoionisation. Orbitals of like energies are listed together. Atoms beyond Ne have that basis uncontracted, and SBKJC core potentials, after Huo and Kim (Chem. Phys. Lett. 319, 576). Ionisation from those cores is left out.", "on_G₀W₀'s_levels": "The same sum, on ωB97X-D3(BJ)'s orbitals in that basis, with their binding energies from PySCF's G₀W₀ (density-fitted, by analytic continuation), and with no level moved. Each estimates a band of the photoelectron spectrum, without spin–orbit coupling, though beyond about 20 eV a real band often breaks up into satellites. Levels that DFT puts deeper than 40 eV only keep DFT's energies, and are marked so. A level's make-up is Löwdin's, in the free atoms' orbitals.", "dipole_and_polarisability": "ωB97M-V without its VV10 term, in PySCF, with all electrons in x2c-TZVPPall and diffuse functions. The polarisability is the electronic part alone, from the dipole in small static fields."}, "checks_against_measurements": ["On 1 measured peak cross section of a transition metal's compound, BEB on Hartree–Fock's levels is off by 0.30 Å² (2.0%), but that is too few to judge. BEB on G₀W₀'s levels is off by 9.7%.", "The rates, and the cross sections away from the peak, aren't checked.", "On 23 measured first photoelectron bands of transition metals' compounds (mostly closed shells), G₀W₀ is off by a mean of 0.25 eV (2.6%) and at most 0.7 eV, which passes the limit of 5% that was set beforehand. Their deeper levels aren't checked.", "On 16 measured polarisabilities (of hydrides, halides, three metallocenes and OsO4), ωB97M-V is off by a mean of 0.31 Å³ (3.6%), which passes the limit of 6% that was set beforehand, as do its trends. It had no case like this one, so this counts as unchecked."], "vertical_ionisation_energy_eV": {"ωB97M-V": 10.11, "PBE0-D3(BJ)": 9.75, "r²SCAN-D4": 9.48, "B2GP-PLYP-D3(BJ)": 10.07}, "Hartree–Fock_orbitals_[binding_eV,kinetic_eV,electrons]": [[11.0, 22.7, 2, "moved to the ionisation energy"], [11.7, 22.7, 2], [12.0, 22.2, 10], [12.6, 24.0, 4], [13.1, 22.9, 2], [13.8, 29.0, 4], [15.6, 27.7, 2], [16.1, 26.3, 4], [16.9, 24.1, 4], [17.4, 22.5, 2], [20.7, 22.4, 2], [26.6, 33.6, 4], [27.8, 16.8, 4], [28.2, 14.7, 2], [29.1, 24.6, 2], [36.3, 35.1, 6], [61.4, 24.3, 2], [306.4, 435.9, 6]], "BEB_cross_section_Å²": {"12 eV": 0.343, "15 eV": 3.37, "20 eV": 9.21, "30 eV": 17.2, "50 eV": 23.5, "70 eV": 24.7, "100 eV": 23.8, "200 eV": 18.5, "500 eV": 10.7, "1000 eV": 6.41}, "its_peak": {"eV": 71, "Å²": 24.7}, "BEB_rate_coefficient_for_Maxwellian_electrons_m³_per_s": {"kT = 2 eV": {"value": 4.6e-16, "with_the_methods'_highest_and_lowest_ionisation_energies": [4.6e-16, 5.3e-16]}, "kT = 3 eV": {"value": 4.4e-15, "with_the_methods'_highest_and_lowest_ionisation_energies": [4.4e-15, 4.7e-15]}, "kT = 5 eV": {"value": 3.2e-14, "with_the_methods'_highest_and_lowest_ionisation_energies": [3.2e-14, 3.3e-14]}, "kT = 10 eV": {"value": 1.7e-13, "with_the_methods'_highest_and_lowest_ionisation_energies": [1.7e-13, 1.7e-13]}}, "on_G₀W₀'s_levels": {"G₀W₀_levels_[binding_eV,kinetic_eV,electrons,make-up]": [[10.4, 23.3, 2, "39% P 3p, 24% Cl 3p"], [10.9, 23.0, 2, "100% Cl 3p"], [11.2, 22.5, 10, "89% Cl 3p"], [11.7, 24.0, 4, "85% Cl 3p"], [12.2, 23.0, 2, "87% Cl 3p"], [13.0, 29.7, 4, "61% C 2p"], [14.7, 28.3, 2, "59% C 2p, 38% H 1s"], [15.2, 26.8, 4, "60% C 2p, 35% H 1s"], [15.8, 24.3, 4, "58% C 2p, 29% H 1s"], [16.2, 22.6, 2, "56% C 2p, 29% H 1s"], [18.8, 23.4, 2, "38% C 2p, 26% P 3s"], [23.3, 16.5, 4, "91% Cl 3s"], [23.5, 14.8, 2, "86% Cl 3s"], [23.5, 34.5, 4, "52% C 2s, 35% H 1s"], [25.3, 24.2, 2, "40% C 2s, 24% P 3s"], [32.7, 35.2, 6, "96% Y 4p"], [54.3, 24.5, 2, "98% Y 4s", "DFT's"], [280.4, 435.5, 6, "99% C 1s", "DFT's"]], "BEB_cross_section_Å²": {"12 eV": 0.876, "15 eV": 4.71, "20 eV": 11.4, "30 eV": 20.3, "50 eV": 27.0, "70 eV": 27.9, "100 eV": 26.7, "200 eV": 20.5, "500 eV": 11.7, "1000 eV": 7.01}, "its_peak": {"eV": 68, "Å²": 28.0}, "BEB_rate_coefficient_for_Maxwellian_electrons_m³_per_s": {"kT = 2 eV": 6.6e-16, "kT = 3 eV": 5.9e-15, "kT = 5 eV": 4e-14, "kT = 10 eV": 2e-13}, "agreement": "Its first level, at 10.36 eV, is 2% above ωB97M-V's vertical ionisation energy. Its peak is 13% above that on Hartree–Fock's levels, and its rate at kT = 3 eV is 35% above theirs."}, "in_ωB97M-V": {"dipole_moment_D": 5.16, "mean_polarisability_Å³": 21.3}, "atoms_in_ωB97X-D3(BJ)_Å": "Y 0.000 0.000 0.000; Cl 0.340 2.424 0.294; Cl -0.838 -0.880 -2.144; Cl 0.264 -1.506 1.932; C 3.826 0.142 0.547; P 2.650 -0.355 -0.743; C 3.132 0.599 -2.210; C 3.087 -2.073 -1.136; H 3.637 -0.453 1.453; H 3.664 1.202 0.790; H 4.867 -0.006 0.220; H 2.957 1.667 -2.015; H 2.502 0.295 -3.059; H 4.191 0.440 -2.462; H 4.146 -2.162 -1.419; H 2.454 -2.423 -1.965; H 2.886 -2.704 -0.258", "run_times": ["ωB97X-D3(BJ) relaxations of a neutral species, with its vibrations, and its single points in four functionals and with spin–orbit coupling, and its ions at that structure, its Hartree–Fock orbitals and its dipole in small fields, in PySCF (17 atoms): 1,533 s on 8 vCPUs (AMD EPYC).", "ωB97X-D3(BJ) single points of a neutral and its cation, with the neutral's Hartree–Fock orbitals and G0W0 levels, in PySCF (17 atoms): 311 s on 8 vCPUs (AMD EPYC)."]}